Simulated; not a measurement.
{"formula": "LiTl2CrBr6", "space_group": "P2_1/c", "property": "relaxed structure and formation energy", "method": {"name": "r²SCAN+U+rVV10 (U = 1 eV on Cr)", "program": "our DFT code", "known_error": "On oxides and halides with a U in our tests, it missed measured formation enthalpies by 0.03 eV per atom and volumes by 2% on average. Its competing phases and elements may have used any of our builds. Put on one zero, their energies agreed within 0.13 meV per atom in nine of ten, but about one magnetic run in fifty ended in another state."}, "notes": ["A learned potential took the relaxation's first steps, and DFT finished it. No distortion of lower symmetry was looked for, except any that an order of spins or orbitals brings, so the crystal may be unstable against one.", "The values with spin–orbit coupling rest on a further run, with no atom moved and the spins started along c. All the others leave it out. In our tests on six compounds, our DFT code and VASP differed by 0.01 eV per atom on average in the coupling's effect on the formation energy.", "The hull is built from a list of measured and predicted phases of these elements, in the same method. Most of those were relaxed by a learned potential and then loosely by DFT, which in a few left the potential's cell as it was.", "The energies of the metals with a U, and of O₂, F₂ and Cl₂, each have a shift that is fitted to measured formation enthalpies.", "A label such as Br1 counts that element's sites, in the structure's order.", "The formation energy is relative to bcc Li, hcp Tl, Cr's fitted energy and solid Br₂.", "Our list of phases has no other structure of this formula, so none was compared.", "In our tests on five chlorides and bromides, the gap in r²SCAN with a U was up to 1.5 eV too narrow.", "r²SCAN+U+rVV10 can choose the wrong magnetic order, or give one to a crystal that really has none."], "values": {"formation_energy_eV_per_atom": -1.115, "energy_above_hull_meV_per_atom": 21, "band_gap_eV": 1.59, "gap_is_direct": false, "least_direct_gap_eV": 1.75, "density_g_per_cm3": 5.75, "volume_Å3_per_atom": 27.33, "magnetic_order": "antiferromagnetic", "kind_of_order_is_decided_in_this_method": true, "net_moment_μB_per_formula_unit": 0.0, "formation_energy_with_spin_orbit_eV_per_atom": -1.076, "band_gap_with_spin_orbit_eV": 1.56, "dimensions_of_bonding": 3, "is_polar": false, "nearest_neighbours_Å": {"Cr–Br": 2.52, "Li–Br": 2.68, "Tl–Br": 3.3}, "neighbours": {"Li": "6 Br (2 at 2.68, 2 at 2.69 and 2 at 2.76 Å) [LiBr₆ octahedron]", "Tl": "10 Br at 3.30 to 3.95 Å [2 more Br at 4.32 to 4.38 Å]", "Cr": "6 Br at 2.52 Å [CrBr₆ octahedron]", "Br1": "1 Cr at 2.52 Å, 1 Li at 2.69 Å and 3 Tl (1 at 3.30, 1 at 3.51 and 1 at 3.55 Å)", "Br2": "1 Cr at 2.52 Å, 1 Li at 2.68 Å and 3 Tl (1 at 3.34, 1 at 3.46 and 1 at 3.62 Å)", "Br3": "1 Cr at 2.52 Å, 1 Li at 2.76 Å and 4 Tl (2 at 3.33 to 3.36 and 2 at 3.89 to 3.95 Å)"}, "lowest_mixture_of_other_formulas": [{"formula": "Tl3Cr2Br9", "space_group": "P6_3/m", "share_of_atoms": 0.7, "formation_energy_eV_per_atom": -0.99, "structure_is_by_analogy": true}, {"formula": "LiBr", "space_group": "Fm-3m", "share_of_atoms": 0.2, "formation_energy_eV_per_atom": -1.736, "structure_is_from": "the Materials Project"}, {"formula": "TlBr", "space_group": "Pm-3m", "share_of_atoms": 0.1, "formation_energy_eV_per_atom": -0.954, "structure_is_from": "the Materials Project"}], "energy_above_that_mixture_meV_per_atom": 21}, "structure": {"cell": {"a": 7.198, "b": 7.252, "c": 12.664, "beta": 124.22}, "sites": [["Li", "2a", 0, 0, 0], ["Tl", "4e", 0.2376, 0.0449, 0.7498], ["Cr", "2d", 0.5, 0, 0.5], ["Br", "4e", 0.1914, 0.2011, 0.4738], ["Br", "4e", 0.2793, 0.7166, 0.4791], ["Br", "4e", 0.3123, -0.0043, 0.2614]], "relaxed_in": "r²SCAN+U+rVV10 (U = 1 eV on Cr)", "before_relaxation": {"source": "a calculated one from the Alexandria database", "space_group": "P2_1/c", "cell": {"a": 7.352, "b": 7.448, "c": 12.851, "beta": 124.66}, "sites": [["Li", "2a", 0, 0, 0], ["Tl", "4e", 0.2374, 0.0527, 0.75], ["Cr", "2d", 0.5, 0, 0.5], ["Br", "4e", 0.1923, 0.1988, 0.4693], ["Br", "4e", 0.2762, 0.7223, 0.4732], ["Br", "4e", 0.3226, 0.001, 0.2633]]}}, "notes_on_the_results": {"notes": ["Through its 6 Br, Li shares faces with 4 Tl, edges with 4 Tl, and corners with 6 Cr. Through its 10 Br, Tl shares faces with 2 Li, 2 Tl and 2 Cr, edges with 2 Li, 4 Tl and 2 Cr, and corners with 8 Tl. Through its 6 Br, Cr shares faces with 4 Tl, edges with 4 Tl, and corners with 6 Li.", "The spins lie 7.2 Å or more apart and hardly couple, so they would be paramagnetic at all but the lowest temperatures.", "Occupations of the d shells' natural orbitals, out of 1 for each spin, with U = 1 eV on Cr: Cr, majority 0.99 × 3, 0.42 × 2 and minority 0.25 × 2, 0.08 × 3.", "The band gap is indirect, from a point near k = (0.08, 0.36, −0.15) to the zone-boundary point k = (0.5, 0.5, −0.5). The least direct gap lies at a point near k = (0.23, 0.42, −0.27). Here k is in the reciprocal axes of the conventional cell."]}, "run_times": {"relaxation_and_ground_state": ["The learned potential PET-OMat, first guess at the structure, which DFT may not use (20 atoms): 8 s on 4 vCPUs (AMD EPYC).", "Our DFT code, r²SCAN+U+rVV10 single point, 11 runs (spin-polarised): from 8 s (20 atoms, 12 k-points, light settings) to 22 s (40 atoms, 8 k-points, light settings) on 16 vCPUs (Intel Xeon), summing to 2.6 min.", "Our DFT code, r²SCAN+U+rVV10 single point, 2 runs (20 atoms, 12 k-points, light settings): 21 s and 32 s (spin-polarised) on 4 vCPUs (Intel Xeon).", "Our DFT code, r²SCAN+U+rVV10 relaxation, 3 runs (20 atoms, spin-polarised): from 31 s (72 k-points, 2 steps) to 35 s (24 k-points, 6 steps) on 16 vCPUs (Intel Xeon), summing to 1.7 min.", "Our DFT code, r²SCAN+U+rVV10 single point with band energies, 4 runs (20 atoms, spin-polarised): from 19 s (12 k-points, bands at 19 k-points) to 72 s (72 k-points, bands at 82 k-points) on 16 vCPUs (Intel Xeon), summing to 3.3 min.", "Our DFT code, r²SCAN+U+rVV10+SOC single point with band energies (20 atoms, 12 k-points, bands at 19 k-points): 44 s on 16 vCPUs (Intel Xeon).", "Together these used 2.3 vCPU-hours."]}}